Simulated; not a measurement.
{"formula": "RbEu2F7", "space_group": "Cmmm", "property": "orbital make-up of the electronic states", "method": {"name": "r²SCAN, with Löwdin's projections of the states", "program": "our DFT code", "known_error": "In our tests on 61 crystals, our DFT code and VASP agreed within 0.05 eV on a centre and 1 point on a share nine times in ten, but another choice of orbitals often changes a share by 10 to 60% of itself, and typically moves a centre by 0.1 eV, or by 0.3 for an early metal's d and 0.7 for a metal's p."}, "notes": ["Our DFT code projects the states on free atoms' orbitals, made orthogonal by Löwdin's method, and our own script averages over energy, so counts and shares are approximate.", "The remaining notes are on the crystal's structure and ground state.", "r²SCAN puts Eu's filled 4f levels too high, which narrows the gap of a compound of divalent Eu or closes it, and its volume can be 5% too small. It also binds trivalent Eu too weakly, by about 0.6 eV for each Eu atom beyond its usual error, in our test against measurement.", "Beside the open 4f shell of trivalent Ce, Eu or Yb, the gap in r²SCAN usually opens at the 4f levels, and was 4 to 8 times too narrow in our tests on five oxides.", "r²SCAN can choose the wrong magnetic order, or give one to a crystal that really has none."], "caution": "The crystal's structure or ground state is in some doubt; see the notes after the results.", "values": {"filled_shells": null, "shares_of_the_band_edges_percent": null}, "structure": {"cell": {"a": 7.144, "b": 11.596, "c": 4.458}, "sites": [["Rb", "2a", 0, 0, 0], ["Eu", "4j", 0, 0.3075, 0.5], ["F", "2c", 0.5, 0, 0.5], ["F", "4i", 0, 0.2853, 0], ["F", "8q", 0.1896, 0.1444, 0.5]], "relaxed_in": "r²SCAN", "starting_structure": "a calculated one, made by putting other elements into a structure from the Materials Project or the Crystallography Open Database and relaxing it with the learned potential PET-OMat"}, "ground_state": {"method": "r²SCAN", "program": "our DFT code", "energy_above_hull_meV_per_atom": 58, "magnetic_order": "ferrimagnetic", "kind_of_order_is_decided_in_this_method": false}, "notes_on_the_results": {"notes": ["A run for this analysis departs from the ground state's: the gap between the same k-points is 0.35 eV in place of 0.83. So one of the two isn't converged, or they are in different states. For that reason its figures, which follow, don't count as the crystal's values. Filled states per atom, of the shells that this analysis covers, with their centre, and in brackets their mean energies around the 10% and the 90% mark: Rb 4p, 6.0 electrons at −8.54 eV (−8.59 to −8.41); Eu 5d, 1.0 electrons at −3.59 eV (−4.38 to −2.60); Eu 4f, 6.1 electrons at −0.95 eV (−2.66 to −0.01); F 2p, 5.6 electrons at −2.91 eV (−3.95 to −1.89). Energies are from the valence-band top, and states are counted down to −12 eV, or −17 for Rb 4p. A shell may have gaps between its marks, and a little weight in a distant band can pull either one far out. The d shell of Eu is wide enough to take in part of its neighbours' states, so its count can be too high. The highest energy at which Rb 4p holds most of the states is −8.35 eV, and the next band begins 3.50 eV above that.", "A run for this analysis departs from the ground state's: the gap between the same k-points is 0.35 eV in place of 0.83. So one of the two isn't converged, or they are in different states. For that reason its figures, which follow, don't count as the crystal's values. States within 0.3 eV of the valence-band top: 91% Eu 4f and 8% F 2p. The highest filled state itself is 90% Eu 4f and 8% F 2p. States within 0.3 eV of the conduction-band bottom: 93% Eu 4f and 5% F 2p. The lowest empty state itself is 93% Eu 4f and 6% F 2p. The analysis covers only Eu 5d, Eu 4f and F 2p, so any other shell, such as the s of Rb and Eu, counts among the other orbitals, however large its part.", "The remaining notes are on the crystal's structure and ground state.", "Its Eu has a moment of about 6 μB, which marks it as trivalent, or nearly so. The real trivalent ion has no moment in its ground state, since its orbital moment, which is left out here, cancels its spin. r²SCAN also puts its one empty majority-spin 4f level at or just above the Fermi level, which closes any real gap or makes it far too narrow.", "The magnetic order is undecided, since the states that were compared may fill their orbitals differently. Its opposed Eu moments are equal, as in an antiferromagnet, and it counts as ferrimagnetic only because the cell that was calculated lacks the symmetry that relates their sites in the structure that is given.", "In its magnetic order, a distortion shifts atoms by up to 0.04 Å, which is averaged out in the structure that is given."]}, "run_times": {"this_property": ["Our DFT code, r²SCAN single point with density of states, 2 runs (20 atoms, 576-point k-mesh for the density of states, spin-polarised): 3.1 min (80 k-points) and 8.9 min (252 k-points) on 16 vCPUs."]}}